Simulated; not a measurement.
{"formula": "HfTiAs2", "space_group": "P6_3mc", "property": "surface energy and work function", "of": {"face": "(1 0 -1 1)", "terminations": ["As, with Hf at 0.61 Å and As at 1.26 Å beneath it as cut", "Hf, with As at 1.43 Å beneath it as cut"]}, "method": {"name": "r²SCAN on a slab", "program": "dft", "known_error": "In our r²SCAN tests, work functions were 0.2 eV too low on average and up to 0.7 (37 faces of 16 crystals), and five elements' mean surface energies within 21% of measurement; compounds' are untested."}, "notes": ["The surface stress is rough: in our test on one face of a metal, it went from 0.8 to 1.9 N/m with the mesh and the thickness.", "The cut isn't flat, but goes round some atoms.", "The cut breaks 10.5 Hf–As (2.65 to 2.74 Å), 10.5 Hf–Ti (3.28 to 3.61 Å), 8.4 Hf–Hf (3.73 Å) and 8.4 Ti–As (2.54 to 2.67 Å) bonds per nm², for the two new faces together.", "The slab's two sides differ, so its energy and stress are their means, and any pair of numbers is in the order of the terminations.", "The slab is bare and stoichiometric. A learned potential (PET-OMat) chose its cut and starting positions, from which r²SCAN relaxed it, with its middle held. A reconstruction may have been missed, and no other thickness was tried.", "The values leave out spin–orbit coupling."], "values": {"mean_surface_energy_J_per_m2": 1.39, "work_function_eV": [4.23, 3.47], "mean_tensile_surface_stress_averaged_over_directions_N_per_m": 0.9, "outer_atoms_move_out_from_slab_middle_A": [{"As": -0.11}, {"Hf": -0.64}]}, "structure": {"cell": {"a": 3.726, "c": 12.346}, "sites": [["Hf", "2b", "1/3", "2/3", 0], ["Ti", "2b", "1/3", "2/3", 0.2654], ["As", "2a", 0, 0, 0.3748], ["As", "2b", "1/3", "2/3", 0.637]], "relaxed_in": "r²SCAN", "starting_structure": "a calculated one from the Open Quantum Materials Database", "slab": {"atoms": 32, "thickness_A": 12.5, "surface_cell": {"a": 3.73, "b": 12.9, "gamma": 81.7}}}, "ground_state": {"method": "r²SCAN", "program": "dft", "energy_above_hull_meV_per_atom": 0, "magnetic_order": "none"}, "notes_on_the_results": {"notes": ["Another cut of this face gives 1.3 J/m², as the mean of its two sides."]}, "run_times": {"this_property": ["The learned potential PET-OMat, first guess at the structure, which DFT may not use (8 atoms): 9 s on 4 vCPUs (AMD EPYC).", "The learned potential PET-OMat, screening and relaxations of candidate slabs, 3 runs (at most 112 atoms): from 18 s (1 face) to 2.0 min (13 faces) on 16 vCPUs, summing to 3.1 min.", "r²SCAN relaxation in a fixed cell, 5 runs (cell with vacuum): from 41 s (16 atoms, 60 k-points, 5 steps) to 4.9 min (32 atoms, 30 k-points, 5 steps) on 16 vCPUs, summing to 11 min.", "r²SCAN relaxation in a fixed cell (8 atoms, 100 k-points, cell with vacuum, 5 steps): 32 s on 4 vCPUs (Intel Xeon).", "r²SCAN single point, 6 runs: from 19 s (16 atoms, 135 k-points, cell with vacuum) to 4.9 min (32 atoms, 75 k-points, cell with vacuum) on 16 vCPUs, summing to 12 min.", "r²SCAN single point, 4 runs (8 atoms): from 49 s (225 k-points, cell with vacuum) to 5.0 min (1,575 k-points) on 4 vCPUs (Intel Xeon), summing to 10 min.", "Together these used 7.8 vCPU-hours.", "These runs were for 6 cuts of its faces together."]}}